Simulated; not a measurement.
{"formula": "Na3WF8", "space_group": "C2/c", "property": "Bader charges", "method": {"name": "r²SCAN+U (U = 3 eV on W), with Bader's analysis of the density", "program": "our DFT code", "known_error": "In our tests on over 100 crystals, our DFT code's and VASP's mean charges of an element differed by 0.01 e in the median, and by about 0.3 e at most, in perchlorates, where our DFT code's match a calculation with all the electrons."}, "notes": ["A Bader charge is not an oxidation state: in a salt it's usually smaller, and in an alloy it also counts how the atoms share the space.", "Our own script averages the atoms' charges, and gives any maximum of the density on a bond between two like atoms of a non-metal or metalloid to those atoms.", "The values leave out spin–orbit coupling.", "The remaining notes are on the crystal's structure and ground state.", "The gap in r²SCAN+U may be too narrow, but a U on Mo or W can also open a gap in a crystal that is really a metal.", "The magnetic orders were compared without spin–orbit coupling, which is strong on W, and can change which is lowest.", "r²SCAN+U can choose the wrong magnetic order, or give one to a crystal that really has none.", "A U can give moments to a compound with one d electron that really has none, as it does the metal SrVO₃, and VO₂, whose ions really pair."], "caution": "The crystal's structure or ground state is in some doubt; see the notes after the results.", "structure": {"cell": {"a": 11.446, "b": 5.3, "c": 11.13, "beta": 120.48}, "sites": [["Na", "4c", 0.25, 0.25, 0], ["Na", "8f", 0.1341, 0.243, 0.6004], ["W", "4e", 0, 0.3166, 0.25], ["F", "8f", 0.0591, 0.4696, 0.9202], ["F", "8f", 0.0641, 0.1323, 0.1397], ["F", "8f", 0.1568, 0.112, 0.3905], ["F", "8f", 0.1662, 0.4889, 0.7846]], "relaxed_in": "r²SCAN+U (U = 3 eV on W)", "starting_structure": "a guess, made by putting other elements into another crystal's structure, and relaxing or resizing it with learned potentials"}, "values": {"mean_charges_e": {"Na": 0.91, "W": 3.18, "F": -0.74}, "mean_basin_volumes_Å3": {"Na": 8.3, "W": 9.1, "F": 13.9}}, "ground_state": {"method": "r²SCAN+U", "program": "our DFT code", "energy_above_hull_meV_per_atom": 0, "magnetic_order": "ferromagnetic", "kind_of_order_is_decided_in_this_method": false}, "notes_on_the_results": {"notes": ["The remaining notes are on the crystal's structure and ground state.", "The magnetic order is undecided, since the lowest states are too close to rank with confidence.", "The gap depends on the order: in r²SCAN+U and on the same k-points, another state, with opposed spins and no net moment, has a gap that is 0.09 eV wider."]}, "run_times": {"this_property": ["Our DFT code, r²SCAN+U single point with Bader charges (24 atoms, 144 k-points, spin-polarised): 58 s on 16 vCPUs (Intel Xeon)."]}}